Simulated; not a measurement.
{"formula": "BaTe", "space_group": "P6_3/mmc", "property": "orbital make-up of the electronic states", "method": {"name": "r²SCAN+rVV10, with Löwdin's projections of the states", "program": "our DFT code", "known_error": "In our tests on 61 crystals, our DFT code and VASP agreed within 0.05 eV on a centre and 1 point on a share nine times in ten, but another choice of orbitals often changes a share by 10 to 60% of itself, and typically moves a centre by 0.1 eV, or by 0.3 for an early metal's d and 0.7 for a metal's p."}, "notes": ["Our DFT code projects the states on free atoms' orbitals, made orthogonal by Löwdin's method, and our own script averages over energy, so counts and shares are approximate.", "A shell's centre is the mean energy of the middle 80% of its filled states, over all its element's atoms, and its marks are the means around their 10% and 90% points. Its count includes its share of the bonds, so a formally empty shell has one too.", "Energies are from the valence-band top, and states are counted down to −17 eV. A shell may have gaps between its marks, so its centre is a mean and needn't be a level. Weight in a distant band can pull a mark far out, and the centre too.", "The shares of the highest filled and the lowest empty state are means over any states that are degenerate with them. Those within 0.3 eV can differ, since a flatter band nearby can outweigh that state.", "The rest of the states lies in shells that aren't named, such as most elements' outer s, or in no orbital, as between the atoms. Most metals' empty p shells aren't projected on, so their neighbours' counts and shares take in part of that weight.", "The empty d shell of Ba is projected on for the shares, and not for the counts.", "The d shell of Ba is wide enough to take in part of the neighbours' states, so its weight in the filled states can be too high.", "These states are calculated without spin–orbit coupling, which would split Ba 5p and Te 5p.", "The remaining notes are on the crystal's structure and ground state.", "The gap in r²SCAN+rVV10 is typically 20 to 30% too narrow, by our tests.", "With spin–orbit coupling a gap in r²SCAN+rVV10 is usually too narrow, so it needn't be nearer the real one than the gap without."], "structure": {"cell": {"a": 4.859, "c": 8.538}, "sites": [["Ba", "2a", 0, 0, 0], ["Te", "2c", "1/3", "2/3", 0.25]], "relaxed_in": "r²SCAN+rVV10", "starting_structure": "a calculated one from the Alexandria database"}, "values": {"filled_shells": {"Ba 5p": {"electrons_per_atom": 6.0, "centre_eV": -12.77, "lower_mark_eV": -13.0, "upper_mark_eV": -12.4}, "Te 5s": {"electrons_per_atom": 1.9, "centre_eV": -9.38, "lower_mark_eV": -10.2, "upper_mark_eV": -9.2}, "Te 5p": {"electrons_per_atom": 5.4, "centre_eV": -1.05, "lower_mark_eV": -1.8, "upper_mark_eV": -0.5}}, "shares_within_0.3_eV_of_the_valence_band_top_percent": {"Te 5p": 91, "Ba 5d": 7, "the rest": 2}, "shares_within_0.3_eV_of_the_conduction_band_bottom_percent": {"Ba 5d": 94, "Te 5p": 2, "the rest": 4}, "shares_of_the_highest_filled_state_percent": {"Te 5p": 98, "the rest": 2}, "shares_of_the_lowest_empty_state_percent": {"Ba 5d": 95, "the rest": 4}}, "ground_state": {"method": "r²SCAN+rVV10", "program": "our DFT code", "energy_above_hull_meV_per_atom": 81, "magnetic_order": "none"}, "notes_on_the_results": {"notes": ["The highest energy at which Ba 5p holds most of the states is −12.50 eV, and the next band begins 2.65 eV above that.", "The remaining notes are on the crystal's structure and ground state.", "The crystal lies 81 meV per atom above another structure of this formula, a measured one (COD 9008602) in space group Fm-3m."]}, "run_times": {"this_property": ["Our DFT code, r²SCAN+rVV10 single point with density of states, 2 runs (4 atoms, 108 k-points, 1,183-point k-mesh for the density of states): 28 to 29 s each on 4 vCPUs (Intel Xeon).", "Of these, the runs added for the analysis of the shells (methods run: r²SCAN+rVV10) used 1.9 vCPU-minutes.", "Of these, the runs added for the analysis of the band edges (methods run: r²SCAN+rVV10) used 1.9 vCPU-minutes.", "A calculation may also rest on runs that weren't added for it."]}}